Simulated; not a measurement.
{"formula": "CaGe(PO4)2", "space_group": "C2/c", "property": "lattice thermal conductivity", "of": {"temperature_K": 300}, "method": {"name": "the phonons' Boltzmann equation with three-phonon, four-phonon and isotope scattering, and wave-like tunnelling between branches, on forces from r²SCAN", "program": "The DFT code, phono3py 4.13 and FourPhonon 1.3, with our own scripts for the force constants", "known_error": "In our test of r²SCAN near 300 K on 44 crystals that are bonded in three dimensions, it lay typically 13% above single crystals' measured values and 50% above polycrystals', and one in ten was off by a factor of 2."}, "notes": ["The conductivity is a mean over directions, for the perfect lattice as it is at 0 K, whether or not that survives to this temperature.", "The force constants were fitted to the forces in 70 randomly displaced supercells, with Born charges found by perturbation theory with r²SCAN.", "The strongest bonds set the cubic forces' share, which says little of a loosely held atom.", "The carriers' medians are weighted by the heat that each mode carries, and that of the free path needn't be the product of the other two. These medians follow whichever modes still carry the heat, so more scattering can raise them.", "The carriers' speed along a direction is only its part that way, and the figures that name no direction are of the mean.", "Branches are counted from the lowest at each wavevector.", "The phonons' mesh has 270 wavevectors, and a listed mode's share of the heat is that of all its equivalent wavevectors together. The modes nearest Γ also stand for the longer waves that the mesh misses, so their shares, and those of the lowest frequencies, depend on the mesh.", "Tunnelling between branches is in the conductivity, and is left out of the shares of the heat and of the medians.", "The grains' walls are taken to scatter every phonon. The values by axis within one grain have the bulk crystal's tunnelling.", "An element's sites are numbered in the order in which the structure lists them.", "Wavevectors q are in the reciprocal axes of the conventional cell.", "The remaining notes are on the crystal's structure and ground state.", "The gap in r²SCAN is typically 20 to 30% too narrow, by our tests."], "values": {"conductivity_W_per_m_K": 4.2, "conductivity_by_axis_W_per_m_K": {"a": 2.7, "b": 5.9, "c": 3.8}, "principal_conductivities_W_per_m_K": [2.7, 4.0, 5.9], "isotopically_pure_conductivity_W_per_m_K": 4.2, "conductivity_in_100_nm_grains_W_per_m_K": 3.3, "conductivity_by_axis_within_one_100_nm_grain_W_per_m_K": {"a": 2.1, "b": 4.7, "c": 2.9}, "frequency_below_which_heat_is_carried_in_100_nm_grains_cm-1": {"50%": 94, "90%": 311}, "percent_of_heat_by_the_lowest_three_branches_in_100_nm_grains": 59, "lattice_thermal_diffusivity_mm2_per_s": 1.8, "isochoric_heat_capacity_MJ_per_m3_K": 2.31, "heat_carriers": {"median_free_path_nm": 20, "median_speed_km_per_s": 3.6, "median_lifetime_ps": 4.4, "percent_of_heat_capacity_that_carries_half_the_heat": 0.87}, "heat_carriers_along_the_best_direction": {"median_speed_km_per_s": 3.1, "median_lifetime_ps": 4.0, "percent_of_heat_capacity_that_carries_half_the_heat": 0.65}, "heat_carriers_along_the_worst_direction": {"median_speed_km_per_s": 2.2, "median_lifetime_ps": 6.0, "percent_of_heat_capacity_that_carries_half_the_heat": 0.4}, "frequency_below_which_heat_is_carried_cm-1": {"50%": 81, "90%": 259}, "percent_of_heat_by_frequency_cm-1": {"0 to 50": 25, "50 to 100": 39, "100 to 150": 16, "150 to 200": 7, "200 to 250": 4, "250 to 300": 2, "300 to 350": 2, "350 to 400": 2, "over 400": 4}, "percent_of_heat_by_branch": {"1": 17, "2": 27, "3": 24, "4": 4, "5": 3, "6": 2, "7 to 72": 23}, "modes_that_carry_the_most_heat": [{"branch": 3, "at": "q = (1/3, 0, −1/5)", "equivalent_wavevectors": 2, "frequency_cm-1": 56, "speed_km_per_s": 6.0, "lifetime_ps": 19, "percent_of_heat": 4.2}, {"branch": 2, "at": "q = (0, 1/9, 0)", "equivalent_wavevectors": 2, "frequency_cm-1": 36, "speed_km_per_s": 4.8, "lifetime_ps": 36, "percent_of_heat": 3.9}, {"branch": 3, "at": "q = (1/3, 1/9, −1/5)", "equivalent_wavevectors": 4, "frequency_cm-1": 84, "speed_km_per_s": 7.2, "lifetime_ps": 6.9, "percent_of_heat": 3.4}, {"branch": 3, "at": "q = (0, 1/9, 0)", "equivalent_wavevectors": 2, "frequency_cm-1": 62, "speed_km_per_s": 8.2, "lifetime_ps": 10.0, "percent_of_heat": 3.2}, {"branch": 2, "at": "q = (0, 0, 1/5)", "equivalent_wavevectors": 2, "frequency_cm-1": 46, "speed_km_per_s": 4.5, "lifetime_ps": 24, "percent_of_heat": 2.8}, {"branch": 3, "at": "q = (1/3, 1/9, 0)", "equivalent_wavevectors": 4, "frequency_cm-1": 79, "speed_km_per_s": 7.1, "lifetime_ps": 5.3, "percent_of_heat": 2.3}, {"branch": 3, "at": "q = (1/3, 0, 0)", "equivalent_wavevectors": 2, "frequency_cm-1": 47, "speed_km_per_s": 5.6, "lifetime_ps": 13, "percent_of_heat": 2.2}, {"branch": 1, "at": "q = (1/3, 1/9, −1/5)", "equivalent_wavevectors": 4, "frequency_cm-1": 45, "speed_km_per_s": 3.8, "lifetime_ps": 15, "percent_of_heat": 2.0}], "heat_capacity_weighted_anharmonic_linewidth_percent_of_frequency": 2.0, "cubic_forces_at_classical_thermal_displacements_percent_of_harmonic": 13, "four_phonon_percent_of_heat_carrying_phonons_scattering": 11, "tunnelling_percent_of_conductivity": 11}, "structure": {"cell": {"a": 15.698, "b": 5.082, "c": 7.781, "beta": 116.88}, "sites": [["Ca", "4e", 0, 0.6701, 0.25], ["Ge", "4c", 0.25, 0.25, 0], ["P", "8f", 0.1423, 0.2364, 0.256], ["O", "8f", 0.0444, 0.2777, 0.0925], ["O", "8f", 0.1432, 0.0296, 0.8577], ["O", "8f", 0.1611, 0.4659, 0.4027], ["O", "8f", 0.2258, 0.2289, 0.2067]], "relaxed_in": "r²SCAN", "starting_structure": "a measured one from the Crystallography Open Database"}, "ground_state": {"method": "r²SCAN", "program": "dft", "energy_above_hull_meV_per_atom": 0, "magnetic_order": "none"}, "notes_on_the_results": {"notes": ["The direction of the lowest principal value lies 7° from a.", "The conductivity would be 12% higher without four-phonon scattering, and unchanged in the relaxation-time approximation.", "Our own correction for the longest sound waves, which phono3py's mesh samples poorly, gives 15% of the conductivity.", "Tunnelling isn't calculated again for the mean values without four-phonon scattering, with one isotope of each element and in grains, but is held at 0.45 W/(m K).", "By the fitted force constants, the lowest optical mode at Γ is 99 cm⁻¹, moving the atoms mostly along b, with 51% of its kinetic energy on Ca and 44% on O (20% on O3 and 15% on O2); and the lowest mode of the waves that double the cell, at the zone-boundary point q = (1, 0, 0), is 66 cm⁻¹, moving the atoms mostly along c, with 44% of its kinetic energy on O (14% on O4 and 12% on O3), 33% on Ge and 22% on P.", "A separate calculation of its harmonic spectrum, by frozen waves, found no imaginary mode at its own wavevectors."]}, "run_times": {"this_property": ["Drawing of randomly displaced supercells: 3 s on 4 vCPUs (AMD EPYC).", "r²SCAN single point, 70 runs: from 9 s (120 atoms, 2 k-points) to 31 s (120 atoms, 4 k-points) on 16 vCPUs, summing to 17 min.", "r²SCAN single point, 4 runs (72 atoms, 4 k-points): 16 to 20 s each on 4 vCPUs (AMD EPYC), summing to 71 s.", "r²SCAN DFPT permittivity and Born charges with their ground state (24 atoms, 36 k-points, further k-points of its own for the field's response): 17 s on 16 vCPUs (AMD EPYC).", "phono3py and FourPhonon, phonon Boltzmann transport with three-phonon scattering and randomly sampled four-phonon processes, after a fit of force constants to given forces (24 atoms, 270 three-phonon q-points): 7.2 min on 16 vCPUs (AMD EPYC).", "Together these used 6.7 vCPU-hours."]}}